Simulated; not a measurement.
{"formula": "NaLa2TaO6", "space_group": "P2_1/c", "property": "large polarons", "method": {"name": "r²SCAN, by Fröhlich's model and Feynman's solution of it, from the band masses, the Born charges and the vibrations at Γ", "program": "dft", "known_error": "In our tests on six simple semiconductors and halides, the electrons' coupling lay within 20% of the value that follows from measurements in five (listed by Devreese, arXiv:cond-mat/0004497) and was half of it in CuCl (whose measured phonon we took from memory), and holes, edges of d or f bands and compounds of Pb, Bi or Po weren't tested."}, "notes": ["Spin–orbit coupling is left out. Where an edge is made of the levels of Ta, other than s levels, it can change that carrier's mass severalfold, and the other values change with the mass.", "Masses are in electron masses, at the polar phonons' energy from each band edge, and α is the Fröhlich coupling. The model leaves out short-range forces, which can trap a carrier whatever its α.", "Here k is in the reciprocal vectors of the cell that is given.", "The remaining notes are on the crystal's structure and ground state.", "In a wide-gap oxide of Ti, V, Nb, Ta, Mo or W, the gap in r²SCAN is typically 0 to 15% below the measured edge of absorption, by our tests."], "values": {"electron_frohlich_coupling": 5.35, "electron_polaron_binding_meV": 368, "electron_polaron_mass_m_e": null, "hole_frohlich_coupling": null, "hole_polaron_binding_meV": null, "hole_polaron_mass_m_e": null, "mean_longitudinal_polar_phonon_meV": 64}, "structure": {"cell": {"a": 5.692, "b": 5.975, "c": 9.882, "beta": 124.32}, "sites": [["Na", "2a", 0, 0, 0], ["La", "4e", 0.2293, 0.0587, 0.7456], ["Ta", "2d", 0.5, 0, 0.5], ["O", "4e", 0.1634, 0.1753, 0.4489], ["O", "4e", 0.2615, 0.7226, 0.4304], ["O", "4e", 0.3884, 0.0521, 0.2718]], "relaxed_in": "r²SCAN", "starting_structure": "a calculated one from the Materials Project"}, "ground_state": {"method": "r²SCAN", "program": "dft", "energy_above_hull_meV_per_atom": 0, "magnetic_order": "none"}, "notes_on_the_results": {"notes": ["ε∞ is 4.20 and ε₀ is 26.4, and 1/ε∞ − 1/ε₀, as a mean over directions, is 0.200. The longitudinal polar modes that screen most lie between 32 and 81 meV.", "Electrons, at Γ: the conductivity mass is 2.8, and α uses ⟨√m⟩² = 3.2. Summed over the polar modes, α is 5.35, and with a mean phonon of 63 meV the length √(ħ/2mω) is 4.4 Å. The polaron is bound by 368 meV, and its mass is 21. With the band's anisotropy, the coupling is taken to add to the polaron's mass as α = 6.12 would in a round band. By direction and band, the masses run from about 1.5 to 6.9 or more, so one mass stands for them only roughly. The polaron's mass counts as no value, since at so strong a coupling it rises steeply with any error in α, and the carrier may trap itself. Another valley at the zone-boundary point k = (0.5, 0, 0), 0.07 eV further from the gap, is left out.", "Holes, at a point near k = (0.2, 0.43, −0.03): the conductivity mass is 4.0, and α uses ⟨√m⟩² = 4.8, over 2 bands. Summed over the polar modes, α is 6.55, and with a mean phonon of 64 meV the length √(ħ/2mω) is 3.5 Å. The polaron is bound by 475 meV, and its mass is 56. The bands' mixing, which is left out, would make the polaron heavier. By direction and band, the masses run from about 1.8 to 11 or more, so one mass stands for them only roughly. The polaron's binding and mass are unsure, since so strongly coupled a carrier may well trap itself and hop, which a large polaron's model doesn't describe. None of these numbers for the holes counts as a value, since in r²SCAN another valley at a point near k = (0.28, 0, −0.29), or a flat stretch of the band, lies within 0.05 eV of their edge, and the model leaves that out."]}, "run_times": {"this_property": ["r²SCAN DFPT Γ-point phonons, permittivity and Born charges with their ground state (20 atoms, 36 k-points, further k-points of its own for the field's response): 45 s on 16 vCPUs (AMD EPYC).", "r²SCAN single point with band energies, 2 runs (20 atoms, 36 k-points): 15 s (bands at 105 k-points) and 25 s (bands at 392 k-points) on 16 vCPUs (AMD EPYC).", "r²SCAN single point with band energies, 6 runs (20 atoms, 36 k-points): from 11 s (bands at 1 k-point) to 16 s (bands at 15 k-points) on 4 vCPUs (AMD EPYC), summing to 83 s.", "Together these used 28 vCPU-minutes."]}}